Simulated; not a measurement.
{"formula": "Ag3TiSe4", "space_group": "P-43m", "property": "Bader charges", "method": {"name": "r²SCAN+rVV10, with Bader's analysis of the density", "program": "our DFT code", "known_error": "In our tests on over 100 crystals, our DFT code's and VASP's mean charges of an element differed by 0.01 e in the median, and by about 0.3 e at most, in perchlorates, where our DFT code's match a calculation with all the electrons."}, "notes": ["A Bader charge is not an oxidation state: in a salt it's usually smaller, and in an alloy it also counts how the atoms share the space.", "Our own script averages the atoms' charges, and gives any maximum of the density on a bond between two like atoms of a non-metal or metalloid to those atoms.", "Electrons between the atoms, as in an electride, count as an atom's unless the density has a maximum there."], "values": {"mean_charges_e": {"Ag": 0.3, "Ti": 1.61, "Se": -0.63}, "mean_basin_volumes_Å3": {"Ag": 23.7, "Ti": 10.6, "Se": 36.0}}, "structure": {"cell": {"a": 6.148}, "sites": [["Ag", "3c", 0, 0.5, 0.5], ["Ti", "1b", 0.5, 0.5, 0.5], ["Se", "4e", 0.2712, 0.2712, 0.2712]], "relaxed_in": "r²SCAN+rVV10", "starting_structure": "a calculated one, made by putting other elements into a structure from the Materials Project or the Crystallography Open Database and relaxing it with the learned potential PET-OMat"}, "ground_state": {"method": "r²SCAN+rVV10", "program": "our DFT code", "energy_above_hull_meV_per_atom": 106, "magnetic_order": "none"}, "notes_on_the_results": {"notes": ["The basins leave out 3% of the cell, where the density is under 0.001 electrons per bohr³."]}, "run_times": {"this_property": ["Our DFT code, r²SCAN+rVV10 single point with Bader charges (8 atoms, 500 k-points): 17 s on 4 vCPUs (AMD EPYC)."]}}